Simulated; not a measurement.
{"formula": "Ba12Ag6Ga", "space_group": "Im-3", "property": "relaxed structure and formation energy", "method": {"name": "r²SCAN", "program": "dft", "known_error": "On alloys and other crystals with few anions or none in our tests, it missed measured formation enthalpies by 0.05 eV per atom and volumes by 1.5% on average. Its competing phases and elements may have used any of our builds. Put on one zero, their energies agreed within 0.13 meV per atom in nine of ten, but about one magnetic run in fifty ended in another state."}, "notes": ["A learned potential took the relaxation's first steps, and DFT finished it. No distortion of lower symmetry was looked for, except any that an order of spins or orbitals brings, so the crystal may be unstable against one.", "In our tests the cohesive energies of 22 transition metals missed by 0.4 eV per atom on average, and a compound carries its elements' errors in proportion.", "The states at the Fermi level are averaged over about 0.1 eV."], "caution": "Some of these results are doubtful; see the notes after them.", "structure": {"cell": {"a": 11.695}, "sites": [["Ba", "24g", 0, 0.1797, 0.2965], ["Ag", "12e", 0.1219, 0, 0.5], ["Ga", "2a", 0, 0, 0]], "relaxed_in": "r²SCAN", "before_relaxation": {"source": "a calculated one from the Alexandria database", "space_group": "Im-3", "cell": {"a": 11.747}, "sites": [["Ba", "24g", 0, 0.1815, 0.2938], ["Ag", "12e", 0.1219, 0, 0.5], ["Ga", "2a", 0, 0, 0]]}}, "values": {"formation_energy_eV_per_atom": null, "cohesive_energy_eV_per_atom": 2.53, "band_gap_eV": 0.0, "states_at_fermi_level_per_eV_per_atom": 0.71, "unenhanced_sommerfeld_coefficient_mJ_per_K2_per_mol_of_atoms": 1.68, "density_g_per_cm3": 4.91, "volume_Å3_per_atom": 42.09, "magnetic_order": "ferrimagnetic", "kind_of_order_is_decided_in_this_method": true, "net_moment_μB_per_formula_unit": 0.38, "dimensions_of_bonding": 3, "is_polar": false, "nearest_neighbours_Å": {"Ag–Ag": 2.85, "Ba–Ag": 3.32, "Ba–Ga": 4.05}, "neighbours": {"Ba": "4 Ag (1 at 3.32, 2 at 3.48 and 1 at 4.27 Å), 1 Ga at 4.05 Å and 5 Ba (1 at 4.20 and 4 at 4.28 Å)", "Ag": "1 Ag at 2.85 Å and 8 Ba (2 at 3.32, 4 at 3.48 and 2 at 4.27 Å)", "Ga": "12 Ba at 4.05 Å [icosahedron]"}, "energy_above_hull_meV_per_atom": null}, "notes_on_the_results": {"notes": ["The energy above the hull has no value, since the competing phases weren't searched for spins that no one atom holds, which could lower them too. Nor were the elements, so the formation energy, which such spins could change by much of its size, has no value either.", "The spin density's absolute value adds up to 4.49 μB per formula unit, and the moments within atomic spheres, without their signs, to 0.29. Before it's relaxed, this state lies 5.9 meV per atom below the one without spin, and 6.0 on a finer k-mesh. Another pattern of the spins is too close in energy to rank, so the pattern is in doubt, and with it the bands near the Fermi level. DFT often gives a metal weak moments that the real one lacks, so this one's may not be real.", "In its magnetic order, a distortion shifts atoms by up to 0.04 Å, which is averaged out in the structure that is given."]}, "run_times": {"relaxation_and_ground_state": ["The learned potential PET-MAD, first guess at the structure, which DFT may not use (19 atoms): 12 s on 4 vCPUs (Intel Xeon).", "r²SCAN single point, 2 runs (19 atoms): 20 s (4×4×4 k-mesh, light settings) and 62 s (3×3×3 k-mesh, spin-polarised) on 4 vCPUs (Intel Xeon).", "r²SCAN single point, 2 runs (19 atoms, 4×4×4 k-mesh, spin-polarised, light settings): 27 to 29 s each on 16 vCPUs (Intel Xeon).", "r²SCAN relaxation, 2 runs (19 atoms, 4 steps): 24 s (5×5×5 k-mesh) and 38 s (4×4×4 k-mesh, spin-polarised) on 16 vCPUs (Intel Xeon).", "r²SCAN single point, 15 runs: from 40 s (19 atoms, 32 k-points, light settings) to 15 min (19 atoms, 32 k-points, spin-polarised, light settings) on 4 vCPUs (Intel Xeon), summing to 81 min.", "r²SCAN single point, 3 runs (spin-polarised): from 11 min (38 atoms, 128 k-points) to 32 min (38 atoms, 108 k-points) on 16 vCPUs (Intel Xeon), summing to 67 min.", "r²SCAN relaxation, 3 runs (38 atoms, spin-polarised): from 7.3 min (30 k-points, 4 steps) to 9.3 min (108 k-points, 2 steps) on 16 vCPUs (Intel Xeon), summing to 24 min.", "r²SCAN single point with band energies (38 atoms, 108 k-points, bands at 42 k-points, spin-polarised): 8.1 min on 16 vCPUs (Intel Xeon).", "Together these used 32 vCPU-hours."]}}